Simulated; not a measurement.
{"formula": "C6H10O5", "space_group": "C2", "property": "orbital make-up of the electronic states", "method": {"name": "r²SCAN+rVV10, with Löwdin's projections of the states", "program": "our DFT code", "known_error": "In our tests on 61 crystals, our DFT code and VASP agreed within 0.05 eV on a centre and 1 point on a share nine times in ten, but another choice of orbitals often changes a share by 10 to 60% of itself, and typically moves a centre by 0.1 eV, or by 0.3 for an early metal's d and 0.7 for a metal's p."}, "notes": ["Our DFT code projects the states on free atoms' orbitals, made orthogonal by Löwdin's method, and our own script averages over energy, so counts and shares are approximate.", "A shell's centre is the mean energy of the middle 80% of its filled states, over all its element's atoms, and its marks are the means around their 10% and 90% points. Its count includes its share of the bonds, so a formally empty shell has one too.", "What a shell has below the lowest energy that is counted, as in the 2s bands of N, O and F, is left out, so its count can be short.", "Energies are from the valence-band top, and states are counted down to −12 eV. A shell may have gaps between its marks, so its centre is a mean and needn't be a level. Weight in a distant band can pull a mark far out, and the centre too.", "The shares of the highest filled and the lowest empty state are means over any states that are degenerate with them. Those within 0.3 eV can differ, since a flatter band nearby can outweigh that state.", "The rest of the states lies in shells that aren't named, such as most elements' outer s, or in no orbital, as between the atoms.", "The remaining notes are on the crystal's structure and ground state.", "In a crystal of molecules, the gap in r²SCAN+rVV10 was typically 35 to 45% narrower than by G₀W₀ in our tests."], "values": {"filled_shells": {"C 2p": {"electrons_per_atom": 2.5, "centre_eV": -5.15, "lower_mark_eV": -8.8, "upper_mark_eV": -1.9}, "H 1s": {"electrons_per_atom": 0.6, "centre_eV": -5.2, "lower_mark_eV": -9.5, "upper_mark_eV": -2.0}, "O 2p": {"electrons_per_atom": 4.6, "centre_eV": -3.95, "lower_mark_eV": -8.5, "upper_mark_eV": -0.9}}, "shares_within_0.3_eV_of_the_valence_band_top_percent": {"O 2p": 70, "C 2p": 23, "H 1s": 4, "the rest": 3}, "shares_within_0.3_eV_of_the_conduction_band_bottom_percent": {"C 2p": 51, "O 2p": 38, "H 1s": 3, "the rest": 7}, "shares_of_the_highest_filled_state_percent": {"O 2p": 69, "C 2p": 24, "H 1s": 4, "the rest": 3}, "shares_of_the_lowest_empty_state_percent": {"C 2p": 51, "O 2p": 37, "H 1s": 4, "the rest": 8}}, "structure": {"cell": {"a": 18.369, "b": 5.727, "c": 6.3, "beta": 92.66}, "sites": [["C", "4c", 0.1117, 0, 0.1983], ["C", "4c", 0.1256, 0.6581, 0.6285], ["C", "4c", 0.1267, 0.6012, 0.3905], ["C", "4c", 0.1304, 0.4492, 0.7739], ["C", "4c", 0.1624, 0.8157, 0.2905], ["C", "4c", 0.1908, 0.8244, 0.6549], ["H", "4c", 0.0197, 0.643, 0.314], ["H", "4c", 0.057, 0.9208, 0.5805], ["H", "4c", 0.0541, 0.2461, 0.3326], ["H", "4c", 0.0825, 0.3387, 0.745], ["H", "4c", 0.0815, 0.9257, 0.0601], ["H", "4c", 0.1318, 0.5062, 0.939], ["H", "4c", 0.1446, 0.1451, 0.143], ["H", "4c", 0.164, 0.4548, 0.3737], ["H", "4c", 0.179, 0.3462, 0.7471], ["H", "4c", 0.1994, 0.7637, 0.1687], ["O", "4c", 0.0598, 0.5321, 0.292], ["O", "4c", 0.0624, 0.788, 0.68], ["O", "4c", 0.0632, 0.0779, 0.3538], ["O", "4c", 0.2075, 0.914, 0.4655], ["O", "4c", 0.2233, 0.8821, 0.8172]], "relaxed_in": "r²SCAN+rVV10", "starting_structure": "a measured one from the Crystallography Open Database"}, "ground_state": {"method": "r²SCAN+rVV10", "program": "our DFT code", "energy_above_hull_meV_per_atom": 200, "magnetic_order": "none"}, "run_times": {"this_property": ["Our DFT code, r²SCAN+rVV10 single point with density of states (42 atoms, 100 k-points, 900-point k-mesh for the density of states): 3.2 min on 16 vCPUs (Intel Xeon)."]}}